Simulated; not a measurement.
{"formula": "Ac2SiCl2", "space_group": "P-3m1", "property": "refractive index and optical absorption", "method": {"name": "r²SCAN+rVV10 by independent particles, moved to HSE06's gap, without excitons, local fields, phonons or spin–orbit coupling", "program": "dft", "known_error": "In our tests on 54 crystals with direct gaps over 1.2 eV, it missed the refractive index measured below the gap by 3% on average, while Abbe numbers were about a quarter too high, and absorption near the edge was often only half the measured."}, "notes": ["The onsets share the error of HSE06's gap. In our tests on 150 semiconductors to which it gave 1 to 4 eV, HSE06 missed the measured gap by 0.3 eV on average, and was up to about 1 eV too narrow in ionic ones."], "caution": "Some of these results are doubtful; see the notes after them.", "values": {"refractive_index_at_long_wavelengths": 3.02, "electronic_permittivity": 9.13, "refractive_index_at_589_nm": 2.76, "refractive_index_at_589_nm_by_polarisation": {"across c": 2.59, "along c": 3.3}, "birefringence_at_long_wavelengths": 0.426, "birefringence_at_589_nm": 0.71, "abbe_number": null, "onset_of_direct_absorption_at_1_per_μm_eV": 1.07, "onset_above_band_gap_eV": 0.07, "onset_of_direct_absorption_at_10_per_μm_eV": 1.28, "direct_absorption_at_589_nm_per_μm": 23, "efficiency_of_an_ideal_solar_cell_0.5_μm_thick_by_direct_absorption_percent": 29.2}, "structure": {"cell": {"a": 4.705, "c": 8.183}, "sites": [["Ac", "2d", "1/3", "2/3", 0.2096], ["Si", "1a", 0, 0, 0], ["Cl", "2d", "1/3", "2/3", 0.6167]], "relaxed_in": "r²SCAN+rVV10", "starting_structure": "a calculated one from the Alexandria database"}, "ground_state": {"method": "r²SCAN+rVV10", "program": "dft", "energy_above_hull_meV_per_atom": 0, "magnetic_order": "none"}, "notes_on_the_results": {"notes": ["Every transition is moved up by 0.26 eV, which makes the least direct gap 1.07 eV, as in HSE06. The band gap in HSE06 is 1.00 eV, and without phonons nothing is absorbed between the two.", "The transition across r²SCAN+rVV10's least direct gap, at M, is allowed: its Kane energy 2|p|²/m is 1.12 eV, as a mean over polarisations (1.7 across c and 0.00 along c).", "Some polarisation reaches 1 per μm at 1.07 eV, and at 1.18 eV all of them do, a spread of 0.10 eV. By axis, it is first reached at 1.07 eV across c and 1.18 eV along c.", "Up to 8 eV, the mean ε₂, smoothed by 0.1 eV, has peaks of 7.4 at 1.6 eV and 9.5 at 4.8 eV.", "Light of 589 nm lies above the direct gap, so the index there is the real part of a complex one, which we haven't tested and which can change fast with the wavelength. The mean index doesn't rise from 656 nm to 486, where it is 2.80 and 2.23, so it has no Abbe number.", "Sunlight (AM1.5G) offers 48.1 mA/cm² above the band gap of 1.00 eV, of which a film 500 nm thick on a mirror, with no reflection at its front, absorbs 44.6 by direct transitions. With only the radiative loss of a perfect absorber with that gap, a film's efficiency would be 29.2%.", "Spin–orbit coupling, which is left out, narrows the least direct gap by 0.09 eV, and may move the onsets by as much.", "The remaining notes are on the crystal's structure and ground state.", "The crystal's strongest bonds, judged by their lengths, formed layers before its relaxation, and now form a three-dimensional network.", "At its size, the gap in r²SCAN+rVV10 is typically 20 to 40% too narrow, by our tests, and can be under half the real one."]}, "run_times": {"this_property": ["HSE06 single point with band energies (5 atoms, 144 k-points, bands at 1 k-point): 18 s on 16 vCPUs (AMD EPYC).", "r²SCAN+rVV10 single point with independent-particle optics, 2 runs (5 atoms, 243 k-points): 14 s (1 k-point for the optics, 33 empty bands) and 2.8 min (52 empty bands, k·p interpolation between the k-points) on 4 vCPUs (AMD EPYC).", "Together these used 17 vCPU-minutes."]}}